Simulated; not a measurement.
{"formula": "Ba2Ca2BiSbS", "space_group": "I4mm", "property": "surface energy and band edges", "of": {"face": "(1 1 0)", "termination": "half a plane of Ca, with Ba2BiSbS at 1.85 Å beneath it as cut"}, "method": {"name": "r²SCAN+rVV10 on a slab, with HSE06 for the band edges that are marked so", "program": "dft", "known_error": "In our tests on ten faces, ionisation energies were on average 0.4 eV off in HSE06 and 0.8 in r²SCAN, and up to 1.1 and 1.7 too low (MgO), and seven faces' affinities 0.3 and 0.4 eV off on average, and up to 0.9 and 1.2; the surface energy is untested."}, "notes": ["The cut leaves half of one plane on each side, and a face that ends in a whole plane can have very different values.", "The slab is bare and stoichiometric. A learned potential (PET-OMat) chose its cut and starting positions, from which r²SCAN+rVV10 relaxed it, with its middle held. A reconstruction may have been missed.", "The remaining notes are on the crystal's structure and ground state.", "The ground state's two gaps alone don't show whether spin–orbit coupling has inverted the bands.", "Without spin–orbit coupling, the gap in r²SCAN+rVV10 of a compound of Pb, Bi or Po can be far wider than the real one, as it is in PbTe and Bi₂Te₃.", "With spin–orbit coupling a gap in r²SCAN+rVV10 is usually too narrow, unless the bands are inverted, so it needn't be nearer the real one than the gap without."], "caution": "Some of these results are doubtful; see the notes after them.", "values": {"surface_energy_J_per_m2": 0.53, "ionisation_energy_eV": 2.7, "electron_affinity_eV": 1.9, "ionisation_energy_hse06_eV": 2.77, "electron_affinity_hse06_eV": 1.75, "gap_at_face_eV": 0.8, "tensile_surface_stress_averaged_over_directions_N_per_m": 0.3, "outer_atoms_move_out_from_slab_middle_A": {"Ca": -0.58}}, "structure": {"cell": {"a": 5.241, "c": 18.062}, "sites": [["Ba", "2a", 0, 0, 0], ["Ba", "2a", 0, 0, 0.3472], ["Ca", "4b", 0, 0.5, 0.1715], ["Bi", "2a", 0, 0, 0.8003], ["Sb", "2a", 0, 0, 0.5471], ["S", "2a", 0, 0, 0.1733]], "relaxed_in": "r²SCAN+rVV10", "starting_structure": "a calculated one from the Open Quantum Materials Database", "slab": {"atoms": 42, "thickness_A": 22.2, "surface_cell": {"a": 7.41, "b": 9.76, "gamma": 112.3}}}, "ground_state": {"method": "r²SCAN+rVV10", "program": "dft", "energy_above_hull_meV_per_atom": 0, "magnetic_order": "none"}, "notes_on_the_results": {"notes": ["The cut breaks 3.0 Ba–Bi (3.80 Å), 3.0 Ba–Sb (3.80 Å), 3.0 Ca–Bi (3.51 Å), 3.0 Ca–S (2.62 Å) and 3.0 Ca–Sb (3.45 Å) bonds per nm², for the two new faces together.", "The values leave out spin–orbit coupling, which takes the crystal's gap from 0.80 to 0.39 eV, and can move both band edges. If it inverts the bands, the real face may have states that cross the gap."]}, "run_times": {"this_property": ["The learned potential PET-OMat, first guess at the structure, which DFT may not use (7 atoms): 12 s on 4 vCPUs (Intel Xeon).", "The learned potential PET-OMat, screening and relaxations of candidate slabs, 4 runs (at most 128 atoms): from 30 s (1 face) to 1.7 min (13 faces) on 16 vCPUs, summing to 3.9 min.", "r²SCAN+rVV10 single point, 19 runs: from 16 s (14 atoms, 60 k-points) to 2.4 min (84 atoms, 6 k-points, cell with vacuum) on 16 vCPUs (Intel Xeon), summing to 19 min.", "r²SCAN+rVV10 single point, 6 runs: from 28 s (7 atoms, 144 k-points) to 59 s (21 atoms, 8 k-points, cell with vacuum) on 4 vCPUs (Intel Xeon), summing to 4.2 min.", "r²SCAN+rVV10 relaxation in a fixed cell, 10 runs (cell with vacuum): from 51 s (28 atoms, 9 k-points, 5 steps) to 4.6 min (84 atoms, 6 k-points, 6 steps) on 16 vCPUs (Intel Xeon), summing to 17 min.", "r²SCAN+rVV10 single point with band energies, 5 runs (cell with vacuum): from 1.8 min (28 atoms, 18 k-points, bands at 18 k-points) to 7.5 min (84 atoms, 6 k-points, bands at 12 k-points) on 16 vCPUs (Intel Xeon), summing to 16 min.", "r²SCAN+rVV10 single point with band energies, 2 runs (7 atoms, bands at 1 k-point): 12 s (75 k-points) and 14 s (72 k-points) on 4 vCPUs (Intel Xeon).", "HSE06 single point with band energies (7 atoms, 75 k-points, bands at 3 k-points): 30 s on 16 vCPUs (AMD EPYC).", "HSE06 single point, 5 runs (cell with vacuum): from 2.0 min (21 atoms, 8 k-points) to 8.6 min (56 atoms, 4 k-points) on 16 vCPUs (Intel Xeon), summing to 17 min.", "Together these used 20 vCPU-hours.", "These runs were for 6 cuts of its faces together."]}}